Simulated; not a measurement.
{"formula": "LaCeAg2O2Te2", "space_group": "P4mm", "property": "band gap", "method": {"name": "HSE06, without phonons or spin–orbit coupling", "program": "dft", "known_error": "We have no test on such magnets, and in our tests on 44 magnetic insulators of 3d metals HSE06 missed the measured gap by 0.7 eV on average."}, "notes": ["Whether the gap is direct is judged in the zone of the magnetic cell, which is twice as large as the crystal's primitive cell and folds its bands.", "Spin–orbit coupling, which is left out, splits a partly filled f shell, and may change this gap markedly.", "The remaining notes are on the crystal's structure and ground state.", "r²SCAN leaves the 4f electron of trivalent Ce at the Fermi level, which can make an insulator a metal. A partly filled 4f shell has several states in r²SCAN, and a calculation can end in one that is up to 0.1 eV per atom above the lowest.", "r²SCAN can choose the wrong magnetic order, or give one to a crystal that really has none."], "caution": "The crystal's structure or ground state is in some doubt; see the notes after the results.", "structure": {"cell": {"a": 4.218, "c": 9.97}, "sites": [["Ag", "2c", 0.5, 0, 0], ["La", "1a", 0, 0, 0.3856], ["Ce", "1b", 0.5, 0.5, 0.6163], ["O", "2c", 0.5, 0, 0.503], ["Te", "1a", 0, 0, 0.8011], ["Te", "1b", 0.5, 0.5, 0.1998]], "relaxed_in": "r²SCAN", "starting_structure": "a calculated one from the Open Quantum Materials Database"}, "values": {"band_gap_eV": 2.37, "gap_type": "direct", "least_direct_gap_eV": 2.37, "band_gap_with_spin_orbit_eV": null}, "ground_state": {"method": "r²SCAN", "program": "dft", "energy_above_hull_meV_per_atom": 1, "band_gap_eV": 0.87, "band_gap_with_spin_orbit_eV": 0.84, "magnetic_order": "antiferromagnetic", "kind_of_order_is_decided_in_this_method": false}, "notes_on_the_results": {"notes": ["HSE06 with spin–orbit coupling isn't set up here for magnets. The change that the coupling makes in r²SCAN would leave a gap of 2.34 eV, but what it does to this partly filled shell there needn't hold in HSE06.", "The remaining notes are on the crystal's structure and ground state.", "The magnetic order is undecided, since the states that were compared may fill their orbitals differently.", "A run with spin–orbit coupling can settle in several states, so it was started both afresh and from the saved density of a run without the coupling. The start from the density gives the values with the coupling, since it ended 86 meV per Ce atom below the fresh start, which had a gap of 0.62 eV. These starts can't rule out a still lower state. Each run that read the density was on the DFT code, and its time includes a repeat of the run that saved it."]}, "run_times": {"this_property": ["HSE06 single point with band energies (16 atoms, 45 k-points, bands at 10 k-points, spin-polarised): 18 min on 16 vCPUs (AMD EPYC)."]}}